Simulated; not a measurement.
{"property": "binding energies and charge levels of a defect pair", "host": "4H-SiC", "formula": "SiC", "space_group": "P6_3mc", "defect": "As on a site of Si next to O on a site of C", "symbol": "As_Si–O_C", "method": "The defects' values and the gaps are calculated by DFT, and not measured. The main ones are the hybrid HSE06's, with r²SCAN's beside them where those were obtained. The program is the DFT code, a plane-wave PAW code, at 420 eV, with one mean-value k-point in each supercell. In every functional the cell is held at r²SCAN's lattice, and the host's sites and the distances between them are r²SCAN's. At each charge r²SCAN relaxed many starts in the small cell (sites, bonds made or broken, spins and random moves), and the best of those in the main cell. HSE06 then relaxed the best few at the charges that might be stable, with further starts where a carrier might settle on one atom. In the main cell the lowest states' energies add r²SCAN's change from that k-point to a 2×2×2 mesh. Charged cells have Kumagai and Oba's correction (Phys. Rev. B 89, 195205), by our own code, with the static permittivity. Band edges are the perfect crystal's in the same functional, a hybrid's from a coarse mesh plus r²SCAN's change to a fine one, and they aren't shifted to the measured gap. As a check of the size, r²SCAN's lowest structures were relaxed again in the large cell. There is no spin–orbit coupling, dispersion term or vibrational energy. Each run's spin is collinear and fixed. Open shells with no net spin were tried only on dangling bonds in a covalent crystal, or where some moments had turned over by themselves. Holes on separate anions were mostly tried only with parallel spins, so their net spin is undecided.", "known_error": "Against 60 measured levels of pairs, most of them in Si and none a deep one in an oxide, this method's HSE06 missed by 0.09 eV on average and by at most 0.42, so close levels or spins may be in the wrong order, and 14 of the 60 came out metastable or at or beyond a band's edge. Against 18 measured binding energies HSE06 missed by 0.21 eV on average and by at most 0.74, nearly always binding too strongly. Other functionals' values weren't checked against measurements. Levels in wide-gap oxides and nitrides are probably less sure, since they move with the share of exact exchange. The large cell moved about 95% of r²SCAN's levels and bindings by 0.09 eV or less, though it tends to move a layered host's further. Searching 61 defects again, with three times the random moves, found a lower state in HSE06 for 5 of them, by 0.2 to 0.5 eV, and at 7 of 183 stable charges.", "definitions": "The two parts are nearest neighbours of their kinds of site, and an interstitial lies beside its partner or on an atom beside it. A binding energy is the separate parts' energy less the pair's, so it's positive where they attract. At a fixed charge the parts share it in the cheapest way that their counted states allow, which may leave a hole (h⁺) or an electron (e⁻) to the crystal. At a given Fermi level each has its own stable charge, and electrons come and go at that level. A neutral defect is the lowest of its neutral state and its charged ones with their carriers given to the crystal, at the band's edge or self-trapped. Each charge has the lowest sites, shape and spin that were found for it, so a level may join states on unlike sites. Levels are thermodynamic. Stable charges, structures and unlabelled values are HSE06's. A level at or just beyond an edge is of a localised state, and may lie inside the real gap, above all where HSE06's is too narrow. Another functional's values are for the same charges, from its own valence band, and may lie outside its own gap. They're left out where no such state was obtained in it, or its lowest isn't counted. A state isn't counted if a carrier has over 30% of its weight spread on the far half of the atoms, so shallow, hydrogen-like levels are missing, and such a donor or acceptor shows as charged across the gap. Nor is one in which the host breaks down at an extreme charge, by joining its anions with more holes than the parts bring or by further atoms leaving their sites, though most that have a milder charge's shape do count, as do most pairs with v_O at +2. Such states weren't searched in full. A state's energy is its cell's less the perfect cell's, with its electrons exchanged at the valence band's top and no reservoir for its atoms. Its nearest atoms are in Å from its middle. An atom's moment is the spin in its share of the cell, which can be a neighbour's dangling bond's. A small v is a vacancy.", "notes_with_values_in_HSE06_unless_they_name_another_method": [], "band_gap_eV": {"HSE06": 3.14, "r2SCAN": 2.6}, "binding_energies": {"at_fixed_charge": [{"reaction": "As_Si(+1) + O_C(+2) → As_Si–O_C(+3)", "binding_eV": {"HSE06": -1.65, "r2SCAN": -1.54, "r2SCAN_in_the_large_cell": -1.52}}, {"reaction": "As_Si(+1) + O_C(+1) → As_Si–O_C(+2)", "binding_eV": {"HSE06": 0.38, "r2SCAN": 0.44, "r2SCAN_in_the_large_cell": 0.44}}, {"reaction": "As_Si(+1) + O_C(0) → As_Si–O_C(+1)", "binding_eV": {"HSE06": 2.09, "r2SCAN": 2.13, "r2SCAN_in_the_large_cell": 2.12}}], "by_fermi_level_in_HSE06": [{"fermi_level": "the valence band's top", "reaction": "As_Si(+1) + O_C(+2) → As_Si–O_C(+3)", "binding_eV": {"HSE06": -1.65}}, {"fermi_level": "mid-gap", "reaction": "As_Si(+1) + O_C(+2) + 2 e⁻ → As_Si–O_C(+1)", "binding_eV": {"HSE06": 0.78}}, {"fermi_level": "the conduction band's bottom", "reaction": "As_Si(+1) + O_C(0) → As_Si–O_C(+1)", "binding_eV": {"HSE06": 2.09}}], "between_neutral_defects_in_HSE06": {"binding_eV": {"HSE06": 2.09}, "with_their_carriers_in_the_crystal": ["As_Si–O_C(+1)", "As_Si(+1)"]}, "further_apart_in_r2SCAN": {"charge": 3, "about": "Some pairings beyond nearest neighbours, on the nearest pair's kinds of site, each relaxed once at its spin, with no search. A negative energy means that it's bound more strongly.", "pairings": [{"sites_apart_Å": 3.61, "energy_above_the_nearest_pair_eV": {"r2SCAN": -0.81}}]}}, "stable_charges_in_HSE06": [3, 2, 1], "charge_transition_levels": [{"transition": "(+3/+2)", "above_valence_band_eV": {"HSE06": 0.09, "r2SCAN": -0.3, "r2SCAN_in_the_large_cell": -0.28}, "below_conduction_band_in_HSE06_eV": 3.05}, {"transition": "(+2/+1)", "above_valence_band_eV": {"HSE06": 0.62, "r2SCAN": 0.28, "r2SCAN_in_the_large_cell": 0.28}, "below_conduction_band_in_HSE06_eV": 2.52}], "parts_alone": {"As_Si": {"stable_charges_in_HSE06": [1], "charge_transition_levels": []}, "O_C": {"stable_charges_in_HSE06": [2, 1, 0], "charge_transition_levels": [{"transition": "(+2/+1)", "above_valence_band_eV": {"HSE06": 2.12, "r2SCAN": 1.69, "r2SCAN_in_the_large_cell": 1.68}, "below_conduction_band_in_HSE06_eV": 1.02}, {"transition": "(+1/0)", "above_valence_band_eV": {"HSE06": 2.33, "r2SCAN": 1.97, "r2SCAN_in_the_large_cell": 1.96}, "below_conduction_band_in_HSE06_eV": 0.81}]}}, "states": [{"method": "HSE06, with r²SCAN's change to the finer mesh in its energy", "charge": 3, "stable_for_fermi_levels_eV": [0.0, 0.09], "net_spin_μB": 0, "structure": "One O lies on a 4-fold site of C, with 3 Si at 1.95 Å and 1 As at 2.27 Å. One As lies on a 4-fold site of Si, with 3 C at 1.86 Å and 1 O at 2.27 Å. Those two atoms are 2.27 Å apart.", "energy_eV": {"HSE06": -4536.48}, "of_which_Kumagai_Oba_correction_eV": 1.684, "nearest_atoms": ["O 0.00 0.00 1.13", "As 0.00 0.00 -1.13", "C 1.57 -0.91 -1.53", "C -1.57 -0.91 -1.53", "C 0.00 1.81 -1.53", "Si -1.62 -0.93 1.68", "Si 0.00 1.87 1.68", "Si 1.62 -0.94 1.68"], "next_state_found": {"method": "HSE06, with r²SCAN's change to the finer mesh in its energy", "higher_by_eV": {"HSE06": 0.12}, "net_spin_μB": 0, "structure": "One As lies on a 4-fold site of Si, with 3 C at 1.86 to 1.87 Å and 1 O at 2.21 Å. One O lies on a 4-fold site of C, with 3 Si at 1.95 to 2.00 Å and 1 As at 2.21 Å. Those two atoms are 2.21 Å apart."}}, {"method": "HSE06, with r²SCAN's change to the finer mesh in its energy", "charge": 2, "stable_for_fermi_levels_eV": [0.09, 0.62], "net_spin_μB": 1, "structure": "One As lies on a 4-fold site of Si, with 3 C at 1.90 Å. One O lies 0.46 Å from a 4-fold site of C, with 3 Si at 1.84 to 1.85 Å. Those two atoms are 2.56 Å apart. Its largest moments, in μB, are 0.45 on As and 0.12 on O.", "energy_eV": {"HSE06": -4536.391}, "of_which_Kumagai_Oba_correction_eV": 0.793, "nearest_atoms": ["As 0.00 1.20 0.44", "O 0.00 -1.20 -0.44", "Si 0.00 -0.85 -2.24", "Si 1.58 -1.75 0.34", "Si -1.59 -1.76 0.34", "C -1.59 1.96 -0.27", "C 0.00 1.05 2.33", "C 1.59 1.96 -0.27"], "next_state_found": {"method": "HSE06, with r²SCAN's change to the finer mesh in its energy", "higher_by_eV": {"HSE06": 0.1}, "net_spin_μB": 1, "structure": "One As lies on a 4-fold site of Si, with 3 C at 1.90 to 1.91 Å. One O lies 0.43 Å from a 4-fold site of C, with 3 Si at 1.85 to 1.87 Å. Those two atoms are 2.53 Å apart. Its largest moments, in μB, are 0.46 on As and 0.13 on O."}}, {"method": "HSE06, with r²SCAN's change to the finer mesh in its energy", "charge": 1, "stable_for_fermi_levels_eV": [0.62, 3.14], "net_spin_μB": 0, "structure": "One O lies 0.70 Å from a 4-fold site of C, with 3 Si at 1.78 to 1.82 Å. One As lies on a 4-fold site of Si, with 3 C at 1.94 to 1.96 Å. Those two atoms are 2.63 Å apart.", "energy_eV": {"HSE06": -4535.771}, "of_which_Kumagai_Oba_correction_eV": 0.229, "nearest_atoms": ["O -1.06 0.61 -0.48", "As 1.06 -0.61 0.48", "Si -0.59 0.34 -2.18", "Si -2.15 -0.57 0.39", "Si -0.57 2.13 0.39", "C 1.10 -0.64 2.42", "C 1.08 -2.45 -0.19", "C 2.68 0.28 -0.19", "C -2.08 3.00 -0.20", "C -3.66 0.30 -0.20"], "next_state_found": {"method": "HSE06, with r²SCAN's change to the finer mesh in its energy", "higher_by_eV": {"HSE06": 0.14}, "net_spin_μB": 0, "structure": "One As lies on a 4-fold site of Si, with 3 C at 1.95 to 1.96 Å. One O lies 0.65 Å from a 4-fold site of C, with 3 Si at 1.81 to 1.82 Å. Those two atoms are 2.61 Å apart."}}, {"method": "HSE06, with r²SCAN's change to the finer mesh in its energy", "charge": -1, "stable_for_fermi_levels_eV": null, "net_spin_μB": 0, "structure": "One As lies on a 4-fold site of Si, with 3 C at 1.95 to 1.98 Å. One O lies 0.73 Å from a 4-fold site of C, with 2 Si at 1.65 Å. Those two atoms are 2.57 Å apart. Of the host's other atoms, these have drawn together: Si–Si from 3.08 to 2.52 Å, Si–Si from 3.08 to 2.53 Å and Si–Si from 3.08 to 2.54 Å.", "energy_eV": {"HSE06": -4529.352}, "of_which_Kumagai_Oba_correction_eV": 0.1}], "search": {"charges_tried": [-3, -2, -1, 0, 1, 2, 3, 4, 5], "r2SCAN_relaxations_in_the_small_cell": 424, "r2SCAN_relaxations_in_the_main_cell": 43, "HSE06_relaxations": 18}, "host_crystal": {"lattice": "relaxed in r²SCAN", "primitive_cell_Å": ["3.0775 0.0000 0.0000", "-1.5388 2.6652 0.0000", "0.0000 0.0000 10.0765"], "atoms_Å": ["Si 0.0000 0.0000 10.0762", "Si 0.0000 0.0000 5.0380", "Si 0.0000 1.7768 2.5194", "Si 1.5388 0.8884 7.5577", "C 0.0000 0.0000 1.8885", "C 0.0000 0.0000 6.9268", "C 0.0000 1.7768 4.4143", "C 1.5388 0.8884 9.4526"], "static_permittivity_in_r2SCAN_xx_yy_zz": [9.7, 9.7, 10.4], "supercells": {"small": {"atoms": 96, "nearest_image_Å": 10.7}, "main": {"atoms": 160, "nearest_image_Å": 12.3, "matrix": [[0, 4, 0], [2, -1, -1], [-5, -2, 0]], "k_point": [0.188, 0.145, 0.25]}, "large": {"atoms": 320, "nearest_image_Å": 15.9}}}, "run_times": ["search of many r²SCAN relaxations, four at a time, in the small cell, 13 runs (96 atoms): 611 to 1,092 s each on 16 vCPUs (AMD EPYC).", "r²SCAN relaxation, in the main cell, 45 runs: 28 to 157 s each on 8 vCPUs (AMD EPYC, Intel Xeon).", "HSE06 band edges, in the primitive cell (8 atoms): 8 s on 32 vCPUs (AMD EPYC).", "r²SCAN band edges, in the primitive cell, 2 runs (8 atoms): 6 to 10 s each on 32 vCPUs (AMD EPYC).", "HSE06 relaxation, in the main cell, 19 runs: 5 to 11 s each on one H100.", "r²SCAN single point, in the main cell on 2×2×2 k-points, 30 runs: 33 to 92 s each on 16 vCPUs (AMD EPYC, Intel Xeon).", "r²SCAN single point, in the main cell, 13 runs: 20 to 49 s each on 8 vCPUs (AMD EPYC).", "r²SCAN relaxation, in the large cell: 31 s on 32 vCPUs (AMD EPYC).", "r²SCAN relaxation, in the large cell, 5 runs: 5 to 7 s each on one H100."]}